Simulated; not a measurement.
{"material": "amorphous Mg₀.₆B₀.₄O₁.₂ on 4H-SiC", "family": "amorphous insulators on GaN and silicon carbide", "design": {"channel": "4H-SiC", "host": "Mg", "guest": "B", "share": 0.4, "nitrogen": 0}, "what": "one periodic stack of amorphous Mg₀.₆B₀.₄O₁.₂ and 4H-SiC(0001), with two interfaces", "formula": "Mg33B22C120H24O78Si120", "method": "Quenched from the melt with the learned potential PET-MAD, and partly relaxed in r²SCAN with the channel's inner planes held. The barriers use this stack's line-up, HSE06 edges for the channel, and dielectric-dependent PBE0 edges for the vibrating glass. The channel is two mirrored halves, whose backs are capped with hydrogen and face each other across a gap.", "check_against_measurements": {"summary": "Barriers for holes were compared with 18 photoemission values from three groups, mostly of simple oxides on GaN. A change of insulator within one group's values was 0.63 eV off, against 1.03 eV for predicting no change, but among the metal oxides alone it was hardly better than predicting no change. Barriers for electrons failed the same check (1.6 eV off, no better than no change), and oxynitrides, the interface's own dipole and the other properties are unchecked.", "properties": {"barrier for holes": {"bar": "missed, with an error in a change of 0.63 eV, where 0.5 was allowed and predicting no change gives 1.03", "least_change_taken_as_resolved": "0.65 eV"}}, "failed": {"barrier for electrons": "an error in a change of 1.63 eV, against a bar of 0.50 and 1.60 for predicting no change"}}, "known_limit": "Against 12 measured cases on GaN and SiC, ten of this method's conduction edges were within about 0.8 eV, as often high as low. MgO's was about 3 eV too low, and that of an oxide of Al and Ti 1.5 eV too high. So a change in the barrier for electrons between insulators was no better than predicting none.", "caveats": ["By our own rule, a cell is partly crystallised if its cations' strongest Bragg peak is over half a perfect crystal's. Glassy ones have 0.15 to 0.4 of it, and some lie between.", "The hybrid's gaps of these glasses can miss those of real films by about 2 eV either way. Silica's is 9.9 eV against a measured 8.9 (Afanas'ev and Stesmans, 2000), and MgO's barriers on GaN are 2.3 eV for holes and 0.1 for electrons, against a measured 1.2 and 2.8 (Supardan and colleagues, 2019)."], "why_null": "On GaN, this method put the conduction edge about 3 eV too low for MgO, and 1.5 eV too high for an oxide of Al and Ti, so it gives no barrier for electrons for insulators like those.", "quench_ps": 13.8, "partly_crystallised": false, "strongest_bragg_peak_of_the_cations": 0.197, "barriers_ev": {"electrons": null, "holes": 1.866}, "r2scan_gap_at_one_k_point_ev": 0.524, "largest_force_left_ev_angstrom": 0.083, "structure_from_learned_potential": {"lattice_angstrom": [[9.228, 5.328, 0.0], [-9.228, 5.328, 0.0], [0.0, 0.0, 47.064]], "sites_fractional": [["Si", 0.9977, 0.5018, 0.5846], ["Si", 0.1656, 0.8356, 0.5835], ["Si", 0.0002, 0.002, 0.5841], ["Si", 0.1694, 0.3373, 0.5801], ["Si", 0.3298, 0.6668, 0.5818], ["Si", 0.3351, 0.1701, 0.5823], ["Si", 0.4926, 0.4993, 0.582], ["Si", 0.6625, 0.8373, 0.5807], ["Si", 0.5017, 0.9995, 0.58], ["Si", 0.6649, 0.333, 0.5837], ["Si", 0.8337, 0.6721, 0.5849], ["Si", 0.8359, 0.1711, 0.5841], ["C", 0.1629, 0.6681, 0.5696], ["C", 0.3336, 0.0013, 0.5694], ["C", 0.1659, 0.1671, 0.5691], ["C", 0.3321, 0.5025, 0.5674], ["C", 0.4973, 0.8324, 0.5672], ["C", 0.5007, 0.3363, 0.5693], ["C", 0.6644, 0.6681, 0.5708], ["C", 0.8341, 0.0028, 0.57], ["C", 0.669, 0.1688, 0.5692], ["C", 0.8312, 0.5027, 0.5706], ["C", 0.9997, 0.8363, 0.5699], ["C", 0.0004, 0.3364, 0.5697], ["Si", 0.1653, 0.6667, 0.5293], ["Si", 0.3329, 0.9998, 0.5289], ["Si", 0.1662, 0.1661, 0.5288], ["Si", 0.3331, 0.5005, 0.528], ["Si", 0.4994, 0.8329, 0.5279], ["Si", 0.5004, 0.3339, 0.529], ["Si", 0.6664, 0.6666, 0.5293], ["Si", 0.8339, 0.001, 0.5292], ["Si", 0.6677, 0.1675, 0.5289], ["Si", 0.8331, 0.5009, 0.5298], ["Si", 1.0, 0.8337, 0.5294], ["Si", 0.9997, 0.3342, 0.5291], ["C", 0.1667, 0.5, 0.5155], ["C", 0.3333, 0.8333, 0.5155], ["C", 0.1667, 1.0, 0.5155], ["C", 0.3333, 0.3333, 0.5155], ["C", 0.5, 0.6667, 0.5155], ["C", 0.5, 0.1667, 0.5155], ["C", 0.6667, 0.5, 0.5155], ["C", 0.8333, 0.8333, 0.5155], ["C", 0.6667, 1.0, 0.5155], ["C", 0.8333, 0.3333, 0.5155], ["C", 0.0, 0.6667, 0.5155], ["C", 0.0, 0.1667, 0.5155], ["Si", 0.1667, 0.5, 0.4753], ["Si", 0.3333, 0.8333, 0.4753], ["Si", 0.1667, 1.0, 0.4753], ["Si", 0.3333, 0.3333, 0.4753], ["Si", 0.5, 0.6667, 0.4753], ["Si", 0.5, 0.1667, 0.4753], ["Si", 0.6667, 0.5, 0.4753], ["Si", 0.8333, 0.8333, 0.4753], ["Si", 0.6667, 1.0, 0.4753], ["Si", 0.8333, 0.3333, 0.4753], ["Si", 0.0, 0.6667, 0.4753], ["Si", 0.0, 0.1667, 0.4753], ["C", 0.1667, 0.6667, 0.4619], ["C", 0.3333, 0.0, 0.4619], ["C", 0.1667, 0.1667, 0.4619], ["C", 0.3333, 0.5, 0.4619], ["C", 0.5, 0.8333, 0.4619], ["C", 0.5, 0.3333, 0.4619], ["C", 0.6667, 0.6667, 0.4619], ["C", 0.8333, 0.0, 0.4619], ["C", 0.6667, 0.1667, 0.4619], ["C", 0.8333, 0.5, 0.4619], ["C", 0.0, 0.8333, 0.4619], ["C", 0.0, 0.3333, 0.4619], ["Si", 0.1667, 0.6667, 0.4218], ["Si", 0.3333, 0.0, 0.4218], ["Si", 0.1667, 0.1667, 0.4218], ["Si", 0.3333, 0.5, 0.4218], ["Si", 0.5, 0.8333, 0.4218], ["Si", 0.5, 0.3333, 0.4218], ["Si", 0.6667, 0.6667, 0.4218], ["Si", 0.8333, 0.0, 0.4218], ["Si", 0.6667, 0.1667, 0.4218], ["Si", 0.8333, 0.5, 0.4218], ["Si", 0.0, 0.8333, 0.4218], ["Si", 0.0, 0.3333, 0.4218], ["C", 1.0, 0.5, 0.4085], ["C", 0.1667, 0.8333, 0.4085], ["C", 0.0, 0.0, 0.4085], ["C", 0.1667, 0.3333, 0.4085], ["C", 0.3333, 0.6667, 0.4085], ["C", 0.3333, 0.1667, 0.4085], ["C", 0.5, 0.5, 0.4085], ["C", 0.6667, 0.8333, 0.4085], ["C", 0.5, 1.0, 0.4085], ["C", 0.6667, 0.3333, 0.4085], ["C", 0.8333, 0.6667, 0.4085], ["C", 0.8333, 0.1667, 0.4085], ["Si", 1.0, 0.5, 0.3683], ["Si", 0.1667, 0.8333, 0.3683], ["Si", 0.0, 0.0, 0.3683], ["Si", 0.1667, 0.3333, 0.3683], ["Si", 0.3333, 0.6667, 0.3683], ["Si", 0.3333, 0.1667, 0.3683], ["Si", 0.5, 0.5, 0.3683], ["Si", 0.6667, 0.8333, 0.3683], ["Si", 0.5, 1.0, 0.3683], ["Si", 0.6667, 0.3333, 0.3683], ["Si", 0.8333, 0.6667, 0.3683], ["Si", 0.8333, 0.1667, 0.3683], ["C", 0.1667, 0.6667, 0.3549], ["C", 0.3333, 0.0, 0.3549], ["C", 0.1667, 0.1667, 0.3549], ["C", 0.3333, 0.5, 0.3549], ["C", 0.5, 0.8333, 0.3549], ["C", 0.5, 0.3333, 0.3549], ["C", 0.6667, 0.6667, 0.3549], ["C", 0.8333, 0.0, 0.3549], ["C", 0.6667, 0.1667, 0.3549], ["C", 0.8333, 0.5, 0.3549], ["C", 0.0, 0.8333, 0.3549], ["C", 0.0, 0.3333, 0.3549], ["H", 0.1667, 0.6667, 0.3321], ["H", 0.3333, 0.0, 0.3321], ["H", 0.1667, 0.1667, 0.3321], ["H", 0.3333, 0.5, 0.3321], ["H", 0.5, 0.8333, 0.3321], ["H", 0.5, 0.3333, 0.3321], ["H", 0.6667, 0.6667, 0.3321], ["H", 0.8333, 0.0, 0.3321], ["H", 0.6667, 0.1667, 0.3321], ["H", 0.8333, 0.5, 0.3321], ["H", 0.0, 0.8333, 0.3321], ["H", 0.0, 0.3333, 0.3321], ["Si", 0.01, 0.5117, 0.9996], ["Si", 0.1686, 0.834, 0.0017], ["Si", 0.9984, 0.998, 0.9986], ["Si", 0.168, 0.3361, 0.0063], ["Si", 0.3327, 0.6774, 0.9994], ["Si", 0.3345, 0.1706, 0.9979], ["Si", 0.5132, 0.5056, 0.0001], ["Si", 0.6679, 0.8369, 0.0009], ["Si", 0.506, 0.0076, 0.0005], ["Si", 0.6666, 0.3276, 0.0002], ["Si", 0.8338, 0.6678, 0.0016], ["Si", 0.8378, 0.1681, 0.9995], ["C", 0.1704, 0.6713, 0.0155], ["C", 0.3359, 0.0053, 0.0126], ["C", 0.1668, 0.1673, 0.0123], ["C", 0.3388, 0.5059, 0.01], ["C", 0.5004, 0.8374, 0.0132], ["C", 0.5008, 0.3339, 0.0128], ["C", 0.6692, 0.6707, 0.0148], ["C", 0.8369, 0.0015, 0.0137], ["C", 0.6716, 0.1678, 0.0144], ["C", 0.8349, 0.4988, 0.0122], ["C", 0.0018, 0.8352, 0.0134], ["C", 0.0033, 0.3399, 0.013], ["Si", 0.1674, 0.6678, 0.0544], ["Si", 0.3342, 0.0013, 0.0532], ["Si", 0.1663, 0.1659, 0.0537], ["Si", 0.3348, 0.5017, 0.0535], ["Si", 0.4998, 0.8346, 0.0535], ["Si", 0.5003, 0.333, 0.0532], ["Si", 0.6673, 0.6674, 0.0542], ["Si", 0.8338, 0.9998, 0.0534], ["Si", 0.6673, 0.1664, 0.0539], ["Si", 0.8336, 0.4995, 0.0531], ["Si", 0.9998, 0.8336, 0.0536], ["Si", 0.9998, 0.3343, 0.0539], ["C", 0.1667, 0.5, 0.0668], ["C", 0.3333, 0.8333, 0.0668], ["C", 0.1667, 1.0, 0.0668], ["C", 0.3333, 0.3333, 0.0668], ["C", 0.5, 0.6667, 0.0668], ["C", 0.5, 0.1667, 0.0668], ["C", 0.6667, 0.5, 0.0668], ["C", 0.8333, 0.8333, 0.0668], ["C", 0.6667, 1.0, 0.0668], ["C", 0.8333, 0.3333, 0.0668], ["C", 0.0, 0.6667, 0.0668], ["C", 0.0, 0.1667, 0.0668], ["Si", 0.1667, 0.5, 0.107], ["Si", 0.3333, 0.8333, 0.107], ["Si", 0.1667, 1.0, 0.107], ["Si", 0.3333, 0.3333, 0.107], ["Si", 0.5, 0.6667, 0.107], ["Si", 0.5, 0.1667, 0.107], ["Si", 0.6667, 0.5, 0.107], ["Si", 0.8333, 0.8333, 0.107], ["Si", 0.6667, 1.0, 0.107], ["Si", 0.8333, 0.3333, 0.107], ["Si", 0.0, 0.6667, 0.107], ["Si", 0.0, 0.1667, 0.107], ["C", 0.1667, 0.6667, 0.1204], ["C", 0.3333, 0.0, 0.1204], ["C", 0.1667, 0.1667, 0.1204], ["C", 0.3333, 0.5, 0.1204], ["C", 0.5, 0.8333, 0.1204], ["C", 0.5, 0.3333, 0.1204], ["C", 0.6667, 0.6667, 0.1204], ["C", 0.8333, 0.0, 0.1204], ["C", 0.6667, 0.1667, 0.1204], ["C", 0.8333, 0.5, 0.1204], ["C", 0.0, 0.8333, 0.1204], ["C", 0.0, 0.3333, 0.1204], ["Si", 0.1667, 0.6667, 0.1605], ["Si", 0.3333, 0.0, 0.1605], ["Si", 0.1667, 0.1667, 0.1605], ["Si", 0.3333, 0.5, 0.1605], ["Si", 0.5, 0.8333, 0.1605], ["Si", 0.5, 0.3333, 0.1605], ["Si", 0.6667, 0.6667, 0.1605], ["Si", 0.8333, 0.0, 0.1605], ["Si", 0.6667, 0.1667, 0.1605], ["Si", 0.8333, 0.5, 0.1605], ["Si", 0.0, 0.8333, 0.1605], ["Si", 0.0, 0.3333, 0.1605], ["C", 1.0, 0.5, 0.1738], ["C", 0.1667, 0.8333, 0.1738], ["C", 0.0, 0.0, 0.1738], ["C", 0.1667, 0.3333, 0.1738], ["C", 0.3333, 0.6667, 0.1738], ["C", 0.3333, 0.1667, 0.1738], ["C", 0.5, 0.5, 0.1738], ["C", 0.6667, 0.8333, 0.1738], ["C", 0.5, 1.0, 0.1738], ["C", 0.6667, 0.3333, 0.1738], ["C", 0.8333, 0.6667, 0.1738], ["C", 0.8333, 0.1667, 0.1738], ["Si", 1.0, 0.5, 0.214], ["Si", 0.1667, 0.8333, 0.214], ["Si", 0.0, 0.0, 0.214], ["Si", 0.1667, 0.3333, 0.214], ["Si", 0.3333, 0.6667, 0.214], ["Si", 0.3333, 0.1667, 0.214], ["Si", 0.5, 0.5, 0.214], ["Si", 0.6667, 0.8333, 0.214], ["Si", 0.5, 1.0, 0.214], ["Si", 0.6667, 0.3333, 0.214], ["Si", 0.8333, 0.6667, 0.214], ["Si", 0.8333, 0.1667, 0.214], ["C", 0.1667, 0.6667, 0.2274], ["C", 0.3333, 0.0, 0.2274], ["C", 0.1667, 0.1667, 0.2274], ["C", 0.3333, 0.5, 0.2274], ["C", 0.5, 0.8333, 0.2274], ["C", 0.5, 0.3333, 0.2274], ["C", 0.6667, 0.6667, 0.2274], ["C", 0.8333, 0.0, 0.2274], ["C", 0.6667, 0.1667, 0.2274], ["C", 0.8333, 0.5, 0.2274], ["C", 0.0, 0.8333, 0.2274], ["C", 0.0, 0.3333, 0.2274], ["H", 0.1667, 0.6667, 0.2501], ["H", 0.3333, 0.0, 0.2501], ["H", 0.1667, 0.1667, 0.2501], ["H", 0.3333, 0.5, 0.2501], ["H", 0.5, 0.8333, 0.2501], ["H", 0.5, 0.3333, 0.2501], ["H", 0.6667, 0.6667, 0.2501], ["H", 0.8333, 0.0, 0.2501], ["H", 0.6667, 0.1667, 0.2501], ["H", 0.8333, 0.5, 0.2501], ["H", 0.0, 0.8333, 0.2501], ["H", 0.0, 0.3333, 0.2501], ["O", 0.0008, 0.9917, 0.9638], ["Mg", 0.4121, 0.276, 0.9256], ["O", 0.7358, 0.2052, 0.68], ["O", 0.8161, 0.6615, 0.9671], ["O", 0.9529, 0.1223, 0.7251], ["O", 0.5288, 0.1685, 0.9237], ["Mg", 0.5085, 0.8422, 0.9412], ["O", 0.7235, 0.6329, 0.8384], ["Mg", 0.7656, 0.8014, 0.6437], ["O", 0.9256, 0.4399, 0.7175], ["O", 0.3179, 0.7025, 0.9649], ["O", 0.9853, 0.4978, 0.6193], ["Mg", 0.9048, 0.2552, 0.706], ["O", 0.5074, 0.8587, 0.6551], ["Mg", 0.9831, 0.0156, 0.6956], ["O", 0.6414, 0.2931, 0.9659], ["O", 0.2484, 0.0031, 0.9054], ["Mg", 0.0479, 0.5118, 0.8425], ["O", 0.6969, 0.836, 0.8409], ["Mg", 0.3135, 0.1706, 0.6995], ["B", 0.7328, 0.5876, 0.7477], ["Mg", 0.4948, 0.2142, 0.6443], ["O", 0.6623, 0.1007, 0.8757], ["Mg", 0.783, 0.3178, 0.8128], ["O", 0.1404, 0.6223, 0.8765], ["Mg", 0.7187, 0.9307, 0.8019], ["O", 0.5523, 0.5201, 0.9657], ["B", 0.4296, 0.7085, 0.8897], ["Mg", 0.6322, 0.9877, 0.6844], ["Mg", 0.0153, 0.1877, 0.6387], ["O", 0.8441, 0.612, 0.7644], ["Mg", 0.99, 0.6578, 0.6418], ["Mg", 0.2739, 0.0722, 0.7652], ["O", 0.7904, 0.9273, 0.678], ["O", 0.6822, 0.9829, 0.9193], ["B", 0.5545, 0.893, 0.6287], ["O", 0.4575, 0.4853, 0.6168], ["Mg", 0.8317, 0.0043, 0.9466], ["O", 0.1446, 0.9635, 0.7068], ["O", 0.8177, 0.5064, 0.665], ["O", 0.1649, 0.817, 0.9668], ["Mg", 0.2806, 0.4541, 0.7393], ["O", 0.3392, 0.1738, 0.6167], ["O", 0.4481, 0.4892, 0.7666], ["Mg", 0.1639, 0.9772, 0.9429], ["O", 0.6906, 0.104, 0.796], ["O", 0.162, 0.4512, 0.8176], ["B", 0.8586, 0.0766, 0.7475], ["O", 0.0757, 0.3497, 0.6787], ["O", 0.0963, 0.9007, 0.7563], ["B", 0.0905, 0.4078, 0.792], ["O", 0.158, 0.6934, 0.9252], ["O", 0.5062, 0.677, 0.7085], ["Mg", 0.3006, 0.3748, 0.7993], ["B", 0.5538, 0.6309, 0.7713], ["O", 0.6889, 0.2892, 0.7688], ["O", 0.3496, 0.0601, 0.6681], ["Mg", 0.725, 0.3673, 0.7016], ["O", 0.3327, 0.6671, 0.6157], ["O", 0.9081, 0.8305, 0.7224], ["O", 0.8413, 0.6934, 0.6196], ["Mg", 0.5238, 0.6334, 0.8339], ["O", 0.1549, 0.7186, 0.6716], ["B", 0.5571, 0.5993, 0.9137], ["O", 0.0504, 0.5487, 0.9663], ["B", 0.768, 0.5296, 0.8325], ["O", 0.1888, 0.3455, 0.6158], ["O", 0.0051, 0.0104, 0.6195], ["O", 0.8424, 0.9815, 0.7673], ["O", 0.6618, 0.4788, 0.7287], ["Mg", 0.2997, 0.7881, 0.641], ["O", 0.3209, 0.1661, 0.9633], ["B", 0.1942, 0.3207, 0.6789], ["O", 0.8503, 0.1703, 0.9661], ["O", 0.4754, 0.4622, 0.9064], ["Mg", 0.4505, 0.0318, 0.8891], ["B", 0.5673, 0.1645, 0.9504], ["Mg", 0.2858, 0.8977, 0.6949], ["B", 0.3233, 0.4263, 0.6295], ["Mg", 0.52, 0.3244, 0.7602], ["O", 0.6493, 0.8512, 0.6165], ["O", 0.9052, 0.5618, 0.831], ["O", 0.5191, 0.0279, 0.9648], ["O", 0.2528, 0.2205, 0.8943], ["O", 0.5073, 0.6983, 0.9129], ["O", 0.5531, 0.7135, 0.7928], ["Mg", 0.717, 0.7611, 0.7067], ["Mg", 0.3362, 0.4098, 0.8734], ["O", 0.6924, 0.6528, 0.9259], ["O", 0.4018, 0.1703, 0.7346], ["O", 0.2812, 0.3454, 0.7047], ["O", 0.375, 0.8022, 0.8973], ["O", 0.3644, 0.2219, 0.7926], ["Mg", 0.8971, 0.8244, 0.7725], ["B", 0.7078, 0.17, 0.7704], ["O", 0.1644, 0.8398, 0.6191], ["O", 0.1369, 0.1655, 0.6691], ["O", 0.681, 0.6321, 0.6709], ["O", 0.4015, 0.418, 0.8359], ["B", 0.166, 0.6833, 0.9541], ["O", 0.7677, 0.1406, 0.7463], ["Mg", 0.8891, 0.4597, 0.7568], ["O", 0.6578, 0.3151, 0.6182], ["B", 0.7345, 0.0682, 0.8972], ["O", 0.8868, 0.855, 0.8123], ["O", 0.3716, 0.1272, 0.864], ["O", 0.6583, 0.3868, 0.8289], ["B", 0.6887, 0.6122, 0.953], ["O", 0.8785, 0.1613, 0.89], ["O", 0.5087, 0.9801, 0.615], ["B", 0.7836, 0.7825, 0.8313], ["Mg", 0.4727, 0.503, 0.6864], ["Mg", 0.4512, 0.2676, 0.8307], ["O", 0.2703, 0.6195, 0.7212], ["Mg", 0.104, 0.5476, 0.6949], ["B", 0.8174, 0.2026, 0.8677], ["Mg", 0.1901, 0.0298, 0.6406], ["O", 0.8502, 0.183, 0.619], ["O", 0.6786, 0.6854, 0.7535], ["O", 0.153, 0.3652, 0.7712], ["B", 0.2083, 0.6981, 0.8984], ["B", 0.2782, 0.1126, 0.8858], ["B", 0.051, 0.892, 0.7289], ["Mg", 0.8181, 0.3281, 0.642], ["O", 0.6612, 0.8391, 0.9667], ["B", 0.4084, 0.725, 0.7128], ["O", 0.4468, 0.8679, 0.7095], ["O", 0.5653, 0.3782, 0.6735], ["B", 0.6917, 0.5093, 0.6672], ["O", 0.3165, 0.4274, 0.6582], ["O", 0.4022, 0.6256, 0.8674], ["O", 0.8758, 0.2995, 0.8482], ["O", 0.9614, 0.403, 0.7884]]}, "structure_after_r2scan": {"lattice_angstrom": [[9.228, 5.328, 0.0], [-9.228, 5.328, 0.0], [0.0, 0.0, 47.064]], "sites_fractional": [["Si", 0.9966, 0.4984, 0.584], ["Si", 0.1638, 0.8317, 0.5831], ["Si", 0.9999, 0.9997, 0.5833], ["Si", 0.1691, 0.335, 0.5801], ["Si", 0.3294, 0.6656, 0.5817], ["Si", 0.3341, 0.1669, 0.5823], ["Si", 0.4914, 0.4965, 0.5819], ["Si", 0.6621, 0.8353, 0.5805], ["Si", 0.5015, 0.9977, 0.5799], ["Si", 0.6636, 0.3296, 0.5835], ["Si", 0.8323, 0.6691, 0.5846], ["Si", 0.8356, 0.168, 0.5834], ["C", 0.162, 0.6653, 0.5693], ["C", 0.3328, 0.9986, 0.5694], ["C", 0.1661, 0.1656, 0.5688], ["C", 0.3315, 0.5009, 0.5675], ["C", 0.4972, 0.8312, 0.5671], ["C", 0.4997, 0.3339, 0.5693], ["C", 0.6631, 0.6658, 0.5708], ["C", 0.8332, 0.0001, 0.5696], ["C", 0.6684, 0.1665, 0.5689], ["C", 0.83, 0.5, 0.5704], ["C", 0.9985, 0.8334, 0.5696], ["C", 0.0005, 0.334, 0.5694], ["Si", 0.1652, 0.6662, 0.5292], ["Si", 0.3328, 0.9994, 0.529], ["Si", 0.1664, 0.166, 0.5288], ["Si", 0.3329, 0.5003, 0.5282], ["Si", 0.4993, 0.8327, 0.528], ["Si", 0.5002, 0.3335, 0.5291], ["Si", 0.6661, 0.666, 0.5294], ["Si", 0.8337, 0.0004, 0.5291], ["Si", 0.6676, 0.167, 0.5289], ["Si", 0.8328, 0.5004, 0.5298], ["Si", 0.9997, 0.833, 0.5294], ["Si", 0.9999, 0.3337, 0.5291], ["C", 0.1667, 0.5, 0.5155], ["C", 0.3333, 0.8333, 0.5155], ["C", 0.1667, 1.0, 0.5155], ["C", 0.3333, 0.3333, 0.5155], ["C", 0.5, 0.6667, 0.5155], ["C", 0.5, 0.1667, 0.5155], ["C", 0.6667, 0.5, 0.5155], ["C", 0.8333, 0.8333, 0.5155], ["C", 0.6667, 1.0, 0.5155], ["C", 0.8333, 0.3333, 0.5155], ["C", 0.0, 0.6667, 0.5155], ["C", 0.0, 0.1667, 0.5155], ["Si", 0.1667, 0.5, 0.4753], ["Si", 0.3333, 0.8333, 0.4753], ["Si", 0.1667, 1.0, 0.4753], ["Si", 0.3333, 0.3333, 0.4753], ["Si", 0.5, 0.6667, 0.4753], ["Si", 0.5, 0.1667, 0.4753], ["Si", 0.6667, 0.5, 0.4753], ["Si", 0.8333, 0.8333, 0.4753], ["Si", 0.6667, 1.0, 0.4753], ["Si", 0.8333, 0.3333, 0.4753], ["Si", 0.0, 0.6667, 0.4753], ["Si", 0.0, 0.1667, 0.4753], ["C", 0.1667, 0.6667, 0.4619], ["C", 0.3333, 0.0, 0.4619], ["C", 0.1667, 0.1667, 0.4619], ["C", 0.3333, 0.5, 0.4619], ["C", 0.5, 0.8333, 0.4619], ["C", 0.5, 0.3333, 0.4619], ["C", 0.6667, 0.6667, 0.4619], ["C", 0.8333, 0.0, 0.4619], ["C", 0.6667, 0.1667, 0.4619], ["C", 0.8333, 0.5, 0.4619], ["C", 0.0, 0.8333, 0.4619], ["C", 0.0, 0.3333, 0.4619], ["Si", 0.1667, 0.6667, 0.4218], ["Si", 0.3333, 0.0, 0.4218], ["Si", 0.1667, 0.1667, 0.4218], ["Si", 0.3333, 0.5, 0.4218], ["Si", 0.5, 0.8333, 0.4218], ["Si", 0.5, 0.3333, 0.4218], ["Si", 0.6667, 0.6667, 0.4218], ["Si", 0.8333, 0.0, 0.4218], ["Si", 0.6667, 0.1667, 0.4218], ["Si", 0.8333, 0.5, 0.4218], ["Si", 0.0, 0.8333, 0.4218], ["Si", 0.0, 0.3333, 0.4218], ["C", 1.0, 0.5, 0.4085], ["C", 0.1667, 0.8333, 0.4085], ["C", 0.0, 0.0, 0.4085], ["C", 0.1667, 0.3333, 0.4085], ["C", 0.3333, 0.6667, 0.4085], ["C", 0.3333, 0.1667, 0.4085], ["C", 0.5, 0.5, 0.4085], ["C", 0.6667, 0.8333, 0.4085], ["C", 0.5, 1.0, 0.4085], ["C", 0.6667, 0.3333, 0.4085], ["C", 0.8333, 0.6667, 0.4085], ["C", 0.8333, 0.1667, 0.4085], ["Si", 1.0, 0.5, 0.3683], ["Si", 0.1667, 0.8333, 0.3683], ["Si", 0.0, 0.0, 0.3683], ["Si", 0.1667, 0.3333, 0.3683], ["Si", 0.3333, 0.6667, 0.3683], ["Si", 0.3333, 0.1667, 0.3683], ["Si", 0.5, 0.5, 0.3683], ["Si", 0.6667, 0.8333, 0.3683], ["Si", 0.5, 1.0, 0.3683], ["Si", 0.6667, 0.3333, 0.3683], ["Si", 0.8333, 0.6667, 0.3683], ["Si", 0.8333, 0.1667, 0.3683], ["C", 0.1667, 0.6667, 0.3549], ["C", 0.3333, 0.0, 0.3549], ["C", 0.1667, 0.1667, 0.3549], ["C", 0.3333, 0.5, 0.3549], ["C", 0.5, 0.8333, 0.3549], ["C", 0.5, 0.3333, 0.3549], ["C", 0.6667, 0.6667, 0.3549], ["C", 0.8333, 0.0, 0.3549], ["C", 0.6667, 0.1667, 0.3549], ["C", 0.8333, 0.5, 0.3549], ["C", 0.0, 0.8333, 0.3549], ["C", 0.0, 0.3333, 0.3549], ["H", 0.1667, 0.6667, 0.3321], ["H", 0.3333, 0.0, 0.3321], ["H", 0.1667, 0.1667, 0.3321], ["H", 0.3333, 0.5, 0.3321], ["H", 0.5, 0.8333, 0.3321], ["H", 0.5, 0.3333, 0.3321], ["H", 0.6667, 0.6667, 0.3321], ["H", 0.8333, 0.0, 0.3321], ["H", 0.6667, 0.1667, 0.3321], ["H", 0.8333, 0.5, 0.3321], ["H", 0.0, 0.8333, 0.3321], ["H", 0.0, 0.3333, 0.3321], ["Si", 0.0079, 0.5075, 0.9995], ["Si", 0.167, 0.83, 0.0009], ["Si", 0.9968, 0.9954, 0.9982], ["Si", 0.1665, 0.3332, 0.006], ["Si", 0.3309, 0.6733, 0.9991], ["Si", 0.3328, 0.1669, 0.9975], ["Si", 0.5112, 0.5027, 0.9998], ["Si", 0.6663, 0.8332, 0.0005], ["Si", 0.5045, 0.0038, 0.0002], ["Si", 0.6641, 0.3241, 0.9995], ["Si", 0.8321, 0.6648, 0.001], ["Si", 0.8361, 0.1654, 0.9991], ["C", 0.1688, 0.6682, 0.0153], ["C", 0.3343, 0.0016, 0.0123], ["C", 0.1657, 0.1648, 0.0122], ["C", 0.3376, 0.503, 0.0102], ["C", 0.4992, 0.8342, 0.0131], ["C", 0.4994, 0.3314, 0.0125], ["C", 0.6681, 0.668, 0.0147], ["C", 0.835, 0.9988, 0.0134], ["C", 0.6701, 0.1655, 0.0141], ["C", 0.8331, 0.4959, 0.0119], ["C", 0.0007, 0.8323, 0.013], ["C", 0.0017, 0.3366, 0.013], ["Si", 0.1672, 0.6675, 0.0542], ["Si", 0.3339, 0.0006, 0.0529], ["Si", 0.166, 0.1655, 0.0536], ["Si", 0.3345, 0.5011, 0.0535], ["Si", 0.4995, 0.834, 0.0533], ["Si", 0.5, 0.3325, 0.053], ["Si", 0.6673, 0.667, 0.0539], ["Si", 0.8334, 0.9992, 0.0532], ["Si", 0.6672, 0.166, 0.0536], ["Si", 0.8331, 0.4988, 0.0529], ["Si", 0.9995, 0.833, 0.0532], ["Si", 0.9994, 0.3337, 0.0538], ["C", 0.1667, 0.5, 0.0668], ["C", 0.3333, 0.8333, 0.0668], ["C", 0.1667, 1.0, 0.0668], ["C", 0.3333, 0.3333, 0.0668], ["C", 0.5, 0.6667, 0.0668], ["C", 0.5, 0.1667, 0.0668], ["C", 0.6667, 0.5, 0.0668], ["C", 0.8333, 0.8333, 0.0668], ["C", 0.6667, 1.0, 0.0668], ["C", 0.8333, 0.3333, 0.0668], ["C", 0.0, 0.6667, 0.0668], ["C", 0.0, 0.1667, 0.0668], ["Si", 0.1667, 0.5, 0.107], ["Si", 0.3333, 0.8333, 0.107], ["Si", 0.1667, 1.0, 0.107], ["Si", 0.3333, 0.3333, 0.107], ["Si", 0.5, 0.6667, 0.107], ["Si", 0.5, 0.1667, 0.107], ["Si", 0.6667, 0.5, 0.107], ["Si", 0.8333, 0.8333, 0.107], ["Si", 0.6667, 1.0, 0.107], ["Si", 0.8333, 0.3333, 0.107], ["Si", 0.0, 0.6667, 0.107], ["Si", 0.0, 0.1667, 0.107], ["C", 0.1667, 0.6667, 0.1204], ["C", 0.3333, 0.0, 0.1204], ["C", 0.1667, 0.1667, 0.1204], ["C", 0.3333, 0.5, 0.1204], ["C", 0.5, 0.8333, 0.1204], ["C", 0.5, 0.3333, 0.1204], ["C", 0.6667, 0.6667, 0.1204], ["C", 0.8333, 0.0, 0.1204], ["C", 0.6667, 0.1667, 0.1204], ["C", 0.8333, 0.5, 0.1204], ["C", 0.0, 0.8333, 0.1204], ["C", 0.0, 0.3333, 0.1204], ["Si", 0.1667, 0.6667, 0.1605], ["Si", 0.3333, 0.0, 0.1605], ["Si", 0.1667, 0.1667, 0.1605], ["Si", 0.3333, 0.5, 0.1605], ["Si", 0.5, 0.8333, 0.1605], ["Si", 0.5, 0.3333, 0.1605], ["Si", 0.6667, 0.6667, 0.1605], ["Si", 0.8333, 0.0, 0.1605], ["Si", 0.6667, 0.1667, 0.1605], ["Si", 0.8333, 0.5, 0.1605], ["Si", 0.0, 0.8333, 0.1605], ["Si", 0.0, 0.3333, 0.1605], ["C", 1.0, 0.5, 0.1738], ["C", 0.1667, 0.8333, 0.1738], ["C", 0.0, 0.0, 0.1738], ["C", 0.1667, 0.3333, 0.1738], ["C", 0.3333, 0.6667, 0.1738], ["C", 0.3333, 0.1667, 0.1738], ["C", 0.5, 0.5, 0.1738], ["C", 0.6667, 0.8333, 0.1738], ["C", 0.5, 1.0, 0.1738], ["C", 0.6667, 0.3333, 0.1738], ["C", 0.8333, 0.6667, 0.1738], ["C", 0.8333, 0.1667, 0.1738], ["Si", 1.0, 0.5, 0.214], ["Si", 0.1667, 0.8333, 0.214], ["Si", 0.0, 0.0, 0.214], ["Si", 0.1667, 0.3333, 0.214], ["Si", 0.3333, 0.6667, 0.214], ["Si", 0.3333, 0.1667, 0.214], ["Si", 0.5, 0.5, 0.214], ["Si", 0.6667, 0.8333, 0.214], ["Si", 0.5, 1.0, 0.214], ["Si", 0.6667, 0.3333, 0.214], ["Si", 0.8333, 0.6667, 0.214], ["Si", 0.8333, 0.1667, 0.214], ["C", 0.1667, 0.6667, 0.2274], ["C", 0.3333, 0.0, 0.2274], ["C", 0.1667, 0.1667, 0.2274], ["C", 0.3333, 0.5, 0.2274], ["C", 0.5, 0.8333, 0.2274], ["C", 0.5, 0.3333, 0.2274], ["C", 0.6667, 0.6667, 0.2274], ["C", 0.8333, 0.0, 0.2274], ["C", 0.6667, 0.1667, 0.2274], ["C", 0.8333, 0.5, 0.2274], ["C", 0.0, 0.8333, 0.2274], ["C", 0.0, 0.3333, 0.2274], ["H", 0.1667, 0.6667, 0.2501], ["H", 0.3333, 0.0, 0.2501], ["H", 0.1667, 0.1667, 0.2501], ["H", 0.3333, 0.5, 0.2501], ["H", 0.5, 0.8333, 0.2501], ["H", 0.5, 0.3333, 0.2501], ["H", 0.6667, 0.6667, 0.2501], ["H", 0.8333, 0.0, 0.2501], ["H", 0.6667, 0.1667, 0.2501], ["H", 0.8333, 0.5, 0.2501], ["H", 0.0, 0.8333, 0.2501], ["H", 0.0, 0.3333, 0.2501], ["O", 0.998, 0.9886, 0.9634], ["Mg", 0.4125, 0.2648, 0.9253], ["O", 0.7301, 0.1833, 0.679], ["O", 0.8129, 0.6579, 0.9665], ["O", 0.9471, 0.0978, 0.7243], ["O", 0.526, 0.1557, 0.9233], ["Mg", 0.5034, 0.8254, 0.9408], ["O", 0.7031, 0.5988, 0.838], ["Mg", 0.7428, 0.7739, 0.6441], ["O", 0.9177, 0.4133, 0.7167], ["O", 0.316, 0.6948, 0.9645], ["O", 0.9828, 0.4911, 0.6185], ["Mg", 0.8994, 0.231, 0.7049], ["O", 0.5039, 0.8516, 0.6549], ["Mg", 0.9741, 0.9884, 0.6948], ["O", 0.6361, 0.2858, 0.9653], ["O", 0.2435, 0.9792, 0.9056], ["Mg", 0.0392, 0.4937, 0.8418], ["O", 0.6737, 0.8012, 0.8406], ["Mg", 0.3035, 0.1421, 0.699], ["B", 0.7201, 0.5557, 0.7471], ["Mg", 0.4909, 0.1871, 0.6435], ["O", 0.6561, 0.0819, 0.8748], ["Mg", 0.7738, 0.2902, 0.8118], ["O", 0.1286, 0.6114, 0.8754], ["Mg", 0.7094, 0.8985, 0.8008], ["O", 0.5481, 0.5169, 0.9653], ["B", 0.4164, 0.6844, 0.8891], ["Mg", 0.6246, 0.9668, 0.6855], ["Mg", 0.0131, 0.1788, 0.6386], ["O", 0.8339, 0.5808, 0.7631], ["Mg", 0.9847, 0.6463, 0.6417], ["Mg", 0.266, 0.0378, 0.7644], ["O", 0.7787, 0.9019, 0.6782], ["O", 0.6747, 0.9682, 0.919], ["B", 0.5509, 0.8872, 0.6285], ["O", 0.4559, 0.4811, 0.6168], ["Mg", 0.828, 0.9999, 0.9464], ["O", 0.133, 0.938, 0.7063], ["O", 0.8136, 0.4879, 0.6645], ["O", 0.162, 0.8097, 0.966], ["Mg", 0.2681, 0.4259, 0.7392], ["O", 0.3371, 0.1659, 0.6167], ["O", 0.4365, 0.4558, 0.7658], ["Mg", 0.1584, 0.9691, 0.9425], ["O", 0.6865, 0.0755, 0.795], ["O", 0.1571, 0.4347, 0.8171], ["B", 0.8504, 0.0482, 0.7463], ["O", 0.0716, 0.3277, 0.6777], ["O", 0.0846, 0.8701, 0.7557], ["B", 0.083, 0.3843, 0.7921], ["O", 0.1522, 0.6786, 0.9246], ["O", 0.4959, 0.649, 0.7085], ["Mg", 0.2881, 0.3407, 0.7986], ["B", 0.5407, 0.5975, 0.7709], ["O", 0.6809, 0.2588, 0.7676], ["O", 0.3395, 0.0315, 0.6669], ["Mg", 0.7165, 0.3402, 0.7011], ["O", 0.3342, 0.6712, 0.6155], ["O", 0.8968, 0.7984, 0.7213], ["O", 0.8367, 0.6859, 0.6194], ["Mg", 0.5006, 0.6018, 0.8331], ["O", 0.1475, 0.6995, 0.6712], ["B", 0.5523, 0.583, 0.9126], ["O", 0.0476, 0.541, 0.9661], ["B", 0.752, 0.4991, 0.8318], ["O", 0.1884, 0.3404, 0.6158], ["O", 0.0074, 0.0089, 0.6183], ["O", 0.8324, 0.9502, 0.7657], ["O", 0.6472, 0.4477, 0.728], ["Mg", 0.2966, 0.7877, 0.6414], ["O", 0.3175, 0.159, 0.9629], ["B", 0.1899, 0.2973, 0.6787], ["O", 0.8484, 0.1671, 0.9657], ["O", 0.4723, 0.446, 0.9051], ["Mg", 0.4454, 0.0115, 0.8891], ["B", 0.5646, 0.1551, 0.9501], ["Mg", 0.2773, 0.8739, 0.6957], ["B", 0.3225, 0.4133, 0.6298], ["Mg", 0.5094, 0.2905, 0.7594], ["O", 0.6467, 0.8464, 0.6163], ["O", 0.8905, 0.5355, 0.8299], ["O", 0.5181, 0.0199, 0.9646], ["O", 0.2477, 0.1979, 0.8953], ["O", 0.5009, 0.681, 0.9118], ["O", 0.5363, 0.6807, 0.7918], ["Mg", 0.7061, 0.7366, 0.7068], ["Mg", 0.3251, 0.3824, 0.8732], ["O", 0.6877, 0.6377, 0.9248], ["O", 0.3935, 0.1344, 0.7334], ["O", 0.2737, 0.3182, 0.7048], ["O", 0.366, 0.7821, 0.8961], ["O", 0.3538, 0.1894, 0.7917], ["Mg", 0.8851, 0.7918, 0.7718], ["B", 0.7002, 0.14, 0.7694], ["O", 0.1596, 0.8319, 0.6185], ["O", 0.1313, 0.1432, 0.6687], ["O", 0.6699, 0.6053, 0.671], ["O", 0.3856, 0.3861, 0.8353], ["B", 0.1613, 0.6741, 0.9536], ["O", 0.757, 0.1093, 0.745], ["Mg", 0.882, 0.4316, 0.756], ["O", 0.6546, 0.3063, 0.6177], ["B", 0.7279, 0.0504, 0.8965], ["O", 0.8604, 0.82, 0.8113], ["O", 0.3633, 0.1038, 0.864], ["O", 0.6451, 0.3561, 0.8271], ["B", 0.6846, 0.6067, 0.9525], ["O", 0.872, 0.1399, 0.8891], ["O", 0.5096, 0.9794, 0.6151], ["B", 0.7605, 0.7473, 0.8311], ["Mg", 0.4675, 0.4724, 0.688], ["Mg", 0.4384, 0.2377, 0.8301], ["O", 0.259, 0.5912, 0.7207], ["Mg", 0.0955, 0.5261, 0.694], ["B", 0.8113, 0.1824, 0.867], ["Mg", 0.1831, 0.0183, 0.6397], ["O", 0.8511, 0.178, 0.6182], ["O", 0.6671, 0.6534, 0.7535], ["O", 0.1422, 0.3369, 0.7713], ["B", 0.1989, 0.6837, 0.8975], ["B", 0.2729, 0.0897, 0.8864], ["B", 0.0393, 0.8628, 0.7283], ["Mg", 0.8158, 0.3181, 0.641], ["O", 0.6593, 0.8317, 0.9663], ["B", 0.3981, 0.697, 0.7129], ["O", 0.4368, 0.8399, 0.7094], ["O", 0.5609, 0.3511, 0.6731], ["B", 0.6849, 0.4851, 0.667], ["O", 0.3152, 0.4044, 0.6585], ["O", 0.382, 0.5953, 0.8676], ["O", 0.8697, 0.2775, 0.8473], ["O", 0.9532, 0.3777, 0.788]]}, "definitions": "The barrier for holes is the channel's valence edge less the insulator's, and that for electrons is the insulator's conduction edge less the channel's. By our own rule, the glass's valence edge passes over one filled level for every 20 anions, which in oxides usually puts it 0.2 to 0.7 eV under the highest, and with nitrogen can put it further. Its conduction edge passes over up to as many empty levels that are spread over fewer than ten atoms.", "run_times": ["r²SCAN and HSE06 on the channel's crystal (8 atoms): 8 s on 16 vCPUs (Intel Xeon).", "melt, quench and vibrations of the glass with PET-MAD, 6 runs (132 atoms): 3,853 to 4,611 s each on 4 vCPUs (AMD EPYC).", "r²SCAN relaxation of the glass in the DFT code, 6 runs (132 atoms): 146 to 517 s each on 16 vCPUs (AMD EPYC, Intel Xeon).", "levels of the glass in the DFT code, once with HSE06 and twice with dielectric-dependent PBE0, 6 runs (132 atoms): 343 to 592 s each on 16 vCPUs (Intel Xeon).", "melt and quench of the insulator on the channel with PET-MAD, 10 runs (301 atoms): 1,231 to 1,827 s each on 16 vCPUs (AMD EPYC).", "r²SCAN relaxation of the stack in the DFT code, 10 runs (397 atoms): 206 to 547 s each on 16 vCPUs (Intel Xeon)."]}